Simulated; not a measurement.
{"material": "amorphous W₇₆B₂₄", "nominal_atomic_percent": {"B": 24.0, "W": 76.0}, "how_its_cells_were_made": "The learned potential PET-MAD-S 1.6 cooled 6 melts of about 100 atoms (starting temperature 4500 K) at 120 K/ps, with its pressure corrected to DFT's, to 45% of their starting temperature, and then to 300 K in a few ps. VASP, in r²SCAN at one k-point, without spin, then relaxed each glass's atoms and volume at 0 K. So fast a quench leaves more disorder than a real glass has, and the composition may really crystallise or unmix.", "cell": "Number 1 of 6. One cell's values scatter about the glass's.", "atoms_in_the_cell": {"B": 24, "W": 76}, "structure": {"method": "A learned potential's quench, relaxed in r²SCAN by VASP.", "cubic_cell_side_angstrom": 11.146, "positions_angstrom": {"B": [[6.9, 0.7, 10.57], [1.61, 7.99, 1.59], [1.39, 1.28, 5.79], [8.52, 5.09, 6.46], [6.54, 8.8, 5.08], [4.45, 6.05, 3.03], [7.07, 6.89, 0.06], [2.05, 0.32, 2.73], [5.59, 7.5, 7.19], [7.35, 1.91, 5.09], [2.95, 10.62, 9.15], [4.45, 4.53, 6.16], [10.37, 7.63, 3.59], [5.08, 0.35, 6.46], [8.29, 0.92, 3.81], [4.3, 2.77, 9.82], [0.47, 2.7, 5.37], [8.21, 9.29, 5.53], [4.85, 6.57, 8.74], [10.95, 8.97, 10.21], [6.7, 1.05, 6.67], [5.32, 4.68, 3.75], [6.68, 3.85, 0.95], [1.65, 5.6, 7.5]], "W": [[3.06, 7.73, 3.98], [3.7, 4.54, 8.51], [2.58, 2.2, 4.1], [7.24, 4.6, 4.77], [8.49, 0.8, 8.82], [0.15, 0.85, 4.02], [0.52, 6.56, 11.05], [0.24, 10.43, 6.26], [2.16, 9.06, 7.4], [9.33, 10.64, 11.02], [8.56, 4.17, 2.35], [4.79, 2.49, 7.46], [5.51, 6.72, 4.88], [9.14, 7.69, 10.42], [9.38, 2.77, 4.74], [3.53, 6.58, 6.71], [5.11, 0.52, 9.09], [2.59, 3.99, 11.12], [2.11, 8.97, 10.57], [7.97, 2.95, 7.05], [9.27, 6.01, 8.29], [7.97, 7.72, 3.71], [10.95, 1.78, 7.36], [5.01, 7.77, 11.13], [0.37, 7.37, 8.31], [5.08, 10.33, 0.33], [1.52, 2.32, 1.74], [9.26, 9.17, 8.12], [9.78, 1.6, 2.09], [2.99, 10.58, 4.56], [7.09, 9.67, 9.98], [5.07, 2.58, 4.92], [10.76, 4.05, 0.7], [2.77, 0.74, 11.13], [0.84, 6.26, 2.65], [6.76, 9.91, 7.26], [9.39, 6.39, 1.75], [5.42, 9.03, 2.99], [2.89, 0.43, 7.04], [9.41, 10.04, 3.56], [7.74, 7.21, 6.34], [7.24, 0.08, 1.8], [10.55, 8.58, 1.44], [6.38, 5.91, 2.04], [6.95, 7.31, 8.95], [2.25, 3.56, 6.48], [7.53, 8.67, 1.32], [1.09, 6.45, 5.38], [10.27, 8.15, 5.81], [0.89, 9.13, 3.69], [0.48, 10.9, 1.25], [6.81, 2.43, 2.86], [8.28, 2.29, 0.2], [6.62, 2.96, 9.34], [3.11, 4.89, 4.29], [0.86, 4.38, 9.15], [4.52, 9.14, 5.95], [4.4, 0.83, 2.63], [3.23, 6.46, 1.29], [8.88, 0.27, 6.05], [0.23, 3.9, 3.45], [5.39, 5.14, 10.58], [9.65, 5.68, 4.51], [3.04, 9.64, 1.87], [5.38, 2.0, 0.46], [0.6, 10.78, 9.09], [8.18, 5.05, 10.74], [6.25, 5.15, 7.45], [11.14, 1.81, 10.47], [10.81, 4.5, 6.67], [2.33, 2.04, 8.96], [4.48, 8.89, 8.73], [6.29, 11.05, 4.51], [4.25, 3.78, 2.04], [9.55, 3.41, 9.17], [2.78, 6.67, 9.59]]}}, "density": {"method": "The volume that VASP's r²SCAN gave after the learned potential's quench.", "known_error": "Against 31 measured amorphous metals it was 3% high on average, and its root-mean-square error in a change was 9%.", "g_per_cm3": 17.1}, "resistivity": {"method": "Calculated by the Kubo–Greenwood formula, in r²SCAN without spin, by our plane-wave PAW DFT code, at 500 eV on a shifted 3×3×3 mesh. The formula's delta function is broadened to a half-width of 0.1 eV at 1/e of its height. The conductivity is averaged over the axes. The structure is VASP's relaxed one, with no thermal motion, so the temperature enters only by the Fermi function. Spin–orbit coupling, localisation beyond the cell, and a real sample's impurities, voids and surfaces are left out.", "known_error": "It narrowly missed our bar on 93 measured amorphous metals with under 40% of Mn, Fe and Co. It was about 10% low on average, and the root-mean-square error of the logarithm was 26% (32% among films), against 53% for one constant. By a split made afterwards, the 71 that are based on transition metals give 21% against 28%, with 83% of clearly different pairs in the right order, where our bar is 85%. All ten that measure over 300 µΩ cm came out at 0.4 to 0.7 of that. Only one of the 93 held nitrogen, and none was a boride or phosphide of an early transition metal.", "cautions": ["Some of these results are doubtful; see the notes after them."], "at_300_k_microohm_cm": 160.0, "at_other_broadenings_microohm_cm": {"0.05 eV": 176.0, "0.2 eV": 152.0, "0.4 eV": 146.0}, "notes_on_the_results": {"cautions": ["In this cell, the program found no broadening at which the conductivity is level at 300 K.", "Among the checked alloys that were calculated at 100 to 200 µΩ cm, one constant did as well as this method (22%), so a small difference from another such alloy may not be real."]}}, "density_of_states": {"method": "Our sums over the same levels, in r²SCAN without spin, by our plane-wave PAW DFT code, each broadened by exp(−x²/s²) with s = 0.15 eV, and counting both spins.", "known_error": "It wasn't checked against measurements. A measured Sommerfeld coefficient is larger than the bare one, by the electrons' coupling to vibrations and spins.", "at_the_fermi_level_per_ev_and_atom": 0.48}, "run_times": ["r²SCAN ground state and Kubo–Greenwood sums in our DFT code (100 atoms): 149 s on 16 vCPUs (AMD EPYC)."]}